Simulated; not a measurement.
{"formula": "K3PuSb2Se6", "space_group": "C2/m", "property": "altermagnetism and spin splitting", "method": {"name": "r²SCAN+rVV10", "program": "dft", "known_error": "Its classing of a given order agreed with a second analysis for all 137 antiferromagnets in our tests, so it is as sure as the calculated order and structure."}, "notes": ["These values belong to the calculated collinear order, which may well not be the real one, and another order would have others.", "The values leave out spin–orbit coupling.", "The remaining notes are on the crystal's structure and ground state.", "A partly filled 5f shell has several states in r²SCAN, and a calculation can end in one that is up to 0.1 eV per atom above the lowest, with another gap and another ranking of the magnetic orders.", "The moments on plutonium are the spins alone, without the orbital moment, which opposes the spin and is usually as large or larger. The real moments on plutonium, and their order, may be quite different, or they may vanish. With five 5f electrons plutonium's real moment is about 1 μB at most, and with six it is zero, so a larger spin here doesn't mean a larger real moment.", "r²SCAN puts the filled 5f levels of plutonium too high and the empty ones too low, so the real gap may be much wider than r²SCAN's.", "With spin–orbit coupling a gap in r²SCAN+rVV10 is usually too narrow, so it needn't be nearer the real one than the gap without.", "r²SCAN+rVV10 can choose the wrong magnetic order, or give one to a crystal that really has none."], "caution": "The crystal's structure or ground state is in some doubt; see the notes after the results.", "values": {"is_altermagnet": false, "largest_spin_moment_within_a_sphere_μB": 4.83}, "structure": {"cell": {"a": 7.335, "b": 12.691, "c": 7.941, "beta": 108.02}, "sites": [["K", "2a", 0, 0, 0], ["K", "4g", 0, 0.3326, 0], ["Pu", "2d", 0, 0.5, 0.5], ["Sb", "4h", 0, 0.1668, 0.5], ["Se", "4i", 0.2325, 0, 0.7113], ["Se", "8j", 0.2384, 0.3316, 0.709]], "relaxed_in": "r²SCAN+rVV10", "starting_structure": "a calculated one from the Alexandria database"}, "ground_state": {"method": "r²SCAN+rVV10", "program": "dft", "energy_above_hull_meV_per_atom": 15, "magnetic_order": "antiferromagnetic", "kind_of_order_is_decided_in_this_method": false}, "notes_on_the_results": {"notes": ["In the calculated order, spins are opposed in 2/3 of the Pu–Pu pairs at 7.33 Å and in all at 7.94 Å. The real crystal's pattern can be another.", "It isn't an altermagnet, since a translation takes one spin's atoms to the other's, which makes the two spins' bands the same at every k-point. None of the orders that were searched is one.", "The remaining notes are on the crystal's structure and ground state.", "The magnetic order is undecided, since the lowest states are too close to rank with confidence.", "The ground state's band edges weren't searched for again with spin–orbit coupling, so its gap with that may be too wide."]}}